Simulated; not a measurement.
{"formula": "TiOBr", "space_group": "Pmmn", "property": "the paramagnet's gap, local moment and mass enhancement, from its frontier d bands alone", "method": {"name": "DMFT on the frontier bands, starting from the crystal as relaxed in r²SCAN+U+rVV10 (U = 1.4 eV on Ti)", "program": "w2dynamics 1.1.5; Quantum ESPRESSO 7.5; our DFT code; TRIQS 4.0.2", "settings": {"bands": "r2scan", "kelvin": 600}, "run_in": "r²SCAN+DMFT on the frontier bands at 600 K", "by_quantity": ["band gap: r²SCAN+DMFT on the frontier bands at 600 K, paramagnetic"], "in_general": "Dynamical mean-field theory, by quantum Monte Carlo without magnetic order, on only the r²SCAN d bands at the Fermi level, which must stand apart. U and J come from the constrained RPA, raised by 15% (PBEsol's by 30%) where only some d orbitals count. Only density–density terms are kept. Correlations between atoms, spin–orbit coupling and other bands, which may narrow a gap, are left out. Quantum ESPRESSO gives the bands, our DFT code U and J, w2dynamics the impurity's solution, and TRIQS the lattice sums. Our own scripts choose the bands, run the loop, fit the self-energy, and derive gaps, masses and γ.", "caveats": ["The gap is found from a self-energy that is continued from imaginary frequencies, so gaps that differ by under about 0.4 eV may differ only by noise.", "Whether and by how much the calculated U and J are raised was chosen here to suit measured gaps and heat capacities, perhaps including this crystal's."]}, "values": {"paramagnet's_state_by_DMFT_on_the_frontier_bands_(insulator_semimetal_bad_metal_damped_metal_or_Fermi_liquid)": "insulator", "paramagnet's_gap_by_DMFT_on_the_frontier_bands_in_eV": 2.2, "gap_clear_of_the_other_bands_in_DMFT_on_the_frontier_bands": true, "mass_enhancement_by_DMFT_on_the_frontier_bands": null, "electronic_heat_capacity_coefficient_γ_by_DMFT_on_the_frontier_bands_per_formula_unit_in_mJ/(mol_K²)": null, "paramagnet's_lasting_local_moment_along_one_axis_by_DMFT_on_the_frontier_bands_in_μB": 1.0, "instantaneous_local_moment_along_one_axis_by_DMFT_on_the_frontier_bands_in_μB": 1.0}, "structure": {"origin_choice": 2, "cell": {"a": 3.522, "b": 3.777, "c": 8.505}, "sites": [["Ti", "2a", 0.25, 0.25, 0.1106], ["O", "2b", 0.25, 0.75, 0.0495], ["Br", "2b", 0.25, 0.75, 0.6706]], "relaxed_in": "r²SCAN+U+rVV10 (U = 1.4 eV on Ti)", "starting_structure": "a measured one from the Crystallography Open Database"}, "notes_on_the_results": {"notes": ["DMFT of the paramagnet at 600 K, by w2dynamics and TRIQS on the bands of Ti's lowest three d orbitals alone, which in Quantum ESPRESSO's r²SCAN (with PBEsol's pseudopotentials) without spin are 2.25 eV wide and hold 1 electron in three orbitals on each Ti. The constrained RPA, by our DFT code, gives 4.0 and 0.40 eV, which are raised by 15% to U = 4.6 and J = 0.46 eV, since it screens too much. That raise was chosen to suit known oxides, and near a Mott transition it decides whether there is a gap. Our DFT code gives the width as 2.18 eV, but the results rest on Quantum ESPRESSO's.", "The paramagnet is an insulator, with a gap of 2.2 eV, where the bands have none. That counts these bands alone. In r²SCAN the nearest others lie 3.3 eV below the Fermi level and 1.5 eV above it, which is outside the gap if it opens evenly about that level.", "The number of electrons on each Ti fluctuates by ±0.10. Electrons in each orbital, lowest level first (x lies along a, and z at right angles to a and b): mixed 0.99; dxy 0.01; dyz 0.00. The bands have 0.70, 0.25 and 0.05. Two of the orbitals exchange electrons with the neighbours too seldom to be sampled, and take the free ion's self-energy (Hubbard-I).", "Its moment is 1.00 μB at any instant, as a root mean square along one axis, and 0.99 μB of that lasts rather than being screened. The states peak at roughly −1.6 and +2.6 eV from the middle of the gap. The gap is found from a self-energy that is continued from imaginary frequencies, so gaps that differ by under about 0.4 eV may differ only by noise."], "on_the_method": {"caveats": ["The paramagnet is an insulator, with a gap of 2.2 eV, where the bands have none. That counts these bands alone."]}}, "run_times": {"this_calculation": ["Quantum ESPRESSO, r²SCAN ground state and orbital-projected bands (6 atoms): 2.4 min on 16 vCPUs (Intel Xeon)."]}}